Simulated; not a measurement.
{"formula": "YbPuO4", "space_group": "R-3m", "property": "refractive index and optical absorption", "method": {"name": "r²SCAN by independent particles, moved to HSE06's gap, without excitons, local fields, phonons or spin–orbit coupling", "program": "dft", "known_error": "We have no test on compounds of ytterbium, and in our tests on 54 other crystals with direct gaps over 1.2 eV, it missed the refractive index measured below the gap by 3% on average."}, "notes": ["Spin–orbit coupling, which is left out, splits a partly filled f shell, and may change the gap and this spectrum markedly.", "The onsets share the error of HSE06's gap. We have no test on such magnets, and in our tests on four magnetic dioxides of actinides HSE06 missed the measured gap by 0.3 eV on average.", "The remaining notes are on the crystal's structure and ground state.", "r²SCAN binds trivalent Yb too weakly, by about 0.6 eV for each Yb atom beyond its usual error, and divalent YbCl₂ by 0.4, in our tests against measurement. It also puts Yb's filled 4f levels too high, which narrows the gap of a compound of divalent Yb or closes it.", "A partly filled 5f shell has several states in r²SCAN, and a calculation can end in one that is up to 0.1 eV per atom above the lowest, with another gap and another ranking of the magnetic orders.", "r²SCAN puts the filled 5f levels of plutonium too high and the empty ones too low, so the real gap may be much wider than r²SCAN's, as it was by 1.5 to 2 eV in our tests of three dioxides.", "r²SCAN can choose the wrong magnetic order, or give one to a crystal that really has none."], "caution": "Some of these results are doubtful; see the notes after them.", "values": {"refractive_index_at_long_wavelengths": 2.31, "electronic_permittivity": 5.34, "refractive_index_at_589_nm": 2.41, "refractive_index_at_589_nm_by_polarisation": {"across c": 2.34, "along c": 2.54}, "birefringence_at_long_wavelengths": 0.183, "birefringence_at_589_nm": 0.199, "abbe_number": 18, "onset_of_direct_absorption_at_1_per_μm_eV": 3.35, "onset_above_band_gap_eV": 0.79, "onset_of_direct_absorption_at_10_per_μm_eV": 4.04, "direct_absorption_at_589_nm_per_μm": 0, "efficiency_of_an_ideal_solar_cell_0.5_μm_thick_by_direct_absorption_percent": 1.9}, "structure": {"cell": {"a": 3.813, "c": 17.588}, "sites": [["Yb", "3a", 0, 0, 0], ["Pu", "3b", 0, 0, 0.5], ["O", "6c", 0, 0, 0.1301], ["O", "6c", 0, 0, 0.3798]], "relaxed_in": "r²SCAN", "starting_structure": "a calculated one from the Alexandria database"}, "ground_state": {"method": "r²SCAN", "program": "dft", "energy_above_hull_meV_per_atom": 0, "magnetic_order": "ferrimagnetic"}, "notes_on_the_results": {"notes": ["The shift to HSE06's gap, of 2.51 eV, is probably set by d or f levels. It would then be false for the other transitions, and this spectrum far from the real one.", "Every transition is moved up by 2.51 eV, which makes the least direct gap 2.96 eV, as in HSE06. The band gap in HSE06 is 2.56 eV, and without phonons nothing is absorbed between the two.", "The transition across r²SCAN's least direct gap, at Γ, is forbidden or nearly so: its Kane energy 2|p|²/m is under 0.01 eV. No transition at that point up to 3.0 eV higher has a mean Kane energy of 1 eV.", "Direct absorption that is under 1 per μm, but can still matter in a thick piece, begins at the least direct gap of 2.96 eV.", "The polarisations' onsets lie close together: their spread, from where one reaches 1 per μm to where all do, is 0.02 eV.", "Up to 10 eV, the mean ε₂, smoothed by 0.1 eV, has 5 peaks, of which the lowest in energy and the most prominent are 6.0 at 4.5 eV, 4.7 at 5.4 eV, 5.7 at 7.0 eV and 3.5 at 9.7 eV.", "Sunlight (AM1.5G) offers 5.5 mA/cm² above the band gap of 2.56 eV, of which a film 500 nm thick on a mirror, with no reflection at its front, absorbs 1.0 by direct transitions. With only the radiative loss of a perfect absorber with that gap, a film's efficiency would be 1.9%. With so indirect a gap a real film also absorbs with a phonon's help, as silicon does, and could be far more efficient. That is as uncertain as the absorption near the edge.", "The shift exceeds the gap that it corrects, so the strength of the absorption near the edge is uncertain. Where that absorption is strong, the index is uncertain too, even at long wavelengths. In a magnet one shift for all transitions is crude, and those within an ion's own shell, which colour many such crystals, are missing. With Pu, spin–orbit coupling could lower the edge by anything from almost nothing to about 1.2 eV, and no value from this spectrum is corrected for that. If p, d or f levels of Pu form a band edge, spin–orbit coupling mixes them, which can brighten a weak or forbidden transition, though not one that parity forbids. r²SCAN misplaces the f levels of Yb and Pu, so the transitions from or to them are unreliable.", "The remaining notes are on the crystal's structure and ground state.", "The ground state's moments on plutonium are the spins alone, without the orbital moments that spin–orbit coupling brings. The real moments on plutonium, and their order, may be quite different, or they may vanish."]}, "run_times": {"this_property": ["HSE06 single point with band energies, 3 runs (6 atoms, 108 k-points, spin-polarised): from 38 s (bands at 2 k-points) to 99 s (bands at 1 k-point) on 16 vCPUs (Intel Xeon), summing to 3.3 min.", "PBEsol+U single point, 2 runs (6 atoms, 32 k-points, spin-polarised): 12 to 15 s each on 4 vCPUs (Intel Xeon).", "PBEsol+U search for the lowest filling of the orbitals (6 atoms, 32 k-points, spin-polarised, light settings): 36 s on 4 vCPUs (Intel Xeon).", "r²SCAN single point with independent-particle optics, 2 runs (6 atoms, 500 k-points, spin-polarised): 5.3 min (1 k-point for the optics, 25 empty bands) and 15 min (35 empty bands, k·p interpolation between the k-points) on 4 vCPUs (Intel Xeon).", "Together these used 2.3 vCPU-hours."]}}